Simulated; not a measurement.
{"formula": "TaPt6Ga", "space_group": "P4/mmm", "property": "relaxed structure and formation energy", "method": {"name": "r²SCAN", "program": "our DFT code", "known_error": "On alloys and other crystals with few anions or none in our tests, it missed measured formation enthalpies by 0.05 eV per atom and volumes by 1.5% on average. Its competing phases and elements may have used any of our builds. Put on one zero, their energies agreed within 0.13 meV per atom in nine of ten, but about one magnetic run in fifty ended in another state."}, "notes": ["A learned potential took the relaxation's first steps, and DFT finished it. No distortion of lower symmetry was looked for, except any that an order of spins or orbitals brings, so the crystal may be unstable against one.", "The values with spin–orbit coupling rest on a further run, with no atom moved. All the others leave it out. In our tests on six compounds, our DFT code and VASP differed by 0.01 eV per atom on average in the coupling's effect on the formation energy.", "The hull is built from a list of measured and predicted phases of these elements, in the same method. Most of those were relaxed by a learned potential and then loosely by DFT, which in a few left the potential's cell as it was.", "In our tests the cohesive energies of 22 transition metals missed by 0.4 eV per atom on average, and a compound carries its elements' errors in proportion.", "The states at the Fermi level are averaged over about 0.1 eV.", "A label such as Pt1 counts that element's sites, in the structure's order.", "The formation energy is relative to bcc Ta, fcc Pt and α-Ga.", "Our list of phases has no other structure of this formula, so none was compared."], "values": {"formation_energy_eV_per_atom": -0.644, "energy_above_hull_meV_per_atom": 0, "cohesive_energy_eV_per_atom": 6.25, "band_gap_eV": 0.0, "states_at_fermi_level_per_eV_per_atom": 0.18, "unenhanced_sommerfeld_coefficient_mJ_per_K2_per_mol_of_atoms": 0.42, "density_g_per_cm3": 19.25, "volume_Å3_per_atom": 15.33, "magnetic_order": "none", "formation_energy_with_spin_orbit_eV_per_atom": -0.618, "band_gap_with_spin_orbit_eV": 0.0, "states_at_fermi_level_with_spin_orbit_per_eV_per_atom": 0.17, "dimensions_of_bonding": 3, "is_polar": false, "nearest_neighbours_Å": {"Pt–Pt": 2.76, "Ta–Pt": 2.76, "Pt–Ga": 2.79}, "neighbours": {"Ta": "12 Pt (8 at 2.76 and 4 at 2.79 Å) [cuboctahedron]", "Pt1": "8 Pt at 2.76 Å and 4 Ta at 2.79 Å [cuboctahedron]", "Pt2": "4 Ga at 2.79 Å and 8 Pt at 2.81 Å [cuboctahedron]", "Pt3": "2 Ta at 2.76 Å, 8 Pt (2 at 2.76, 4 at 2.79 and 2 at 2.81 Å) and 2 Ga at 2.81 Å [cuboctahedron]", "Ga": "12 Pt (4 at 2.79 and 8 at 2.81 Å) [cuboctahedron]"}, "shortest_distances_of_other_pairs_Å": {"Ta–Ga": 3.93, "Ta–Ta": 3.95, "Ga–Ga": 3.95}, "lowest_mixture_of_other_formulas": [{"formula": "TaPt9Ga2", "space_group": "P4/mmm", "share_of_atoms": 0.75, "formation_energy_eV_per_atom": -0.597, "structure_is_by_analogy": true}, {"formula": "TaPt3", "space_group": "P2_1/m", "share_of_atoms": 0.25, "formation_energy_eV_per_atom": -0.769, "structure_is_from": "the Materials Project"}], "energy_above_that_mixture_meV_per_atom": -4}, "structure": {"cell": {"a": 3.95, "c": 7.86}, "sites": [["Ta", "1a", 0, 0, 0], ["Pt", "1c", 0.5, 0.5, 0], ["Pt", "1d", 0.5, 0.5, 0.5], ["Pt", "4i", 0, 0.5, 0.2457], ["Ga", "1b", 0, 0, 0.5]], "relaxed_in": "r²SCAN", "before_relaxation": {"source": "a calculated one from the Alexandria database", "space_group": "P4/mmm", "cell": {"a": 3.983, "c": 7.929}, "sites": [["Ta", "1a", 0, 0, 0], ["Pt", "1c", 0.5, 0.5, 0], ["Pt", "1d", 0.5, 0.5, 0.5], ["Pt", "4i", 0, 0.5, 0.2451], ["Ga", "1b", 0, 0, 0.5]]}}, "notes_on_the_results": {"notes": ["The relaxed crystal is itself among the listed phases, one built by analogy with a form of TaNi₆Ga.", "No lower state came from starting with parallel spins.", "Its electrons could fill whole bands, but these overlap the next by at least 0.91 eV."]}, "run_times": {"relaxation_and_ground_state": ["The learned potential PET-MAD, first guess at the structure, which DFT may not use (8 atoms): 16 s on 4 vCPUs (AMD EPYC).", "Our DFT code, r²SCAN single point, 5 runs (8 atoms): from 7 s (64 k-points, spin-polarised) to 16 s (810 k-points) on 4 vCPUs (AMD EPYC), summing to 52 s.", "Our DFT code, r²SCAN relaxation (8 atoms, 294 k-points, 4 steps): 15 s on 4 vCPUs (AMD EPYC).", "Our DFT code, r²SCAN single point with band energies (8 atoms, 384 k-points, bands at 186 k-points): 13 s on 4 vCPUs (AMD EPYC).", "Our DFT code, r²SCAN single point with density of states (8 atoms, 144 k-points, 1,152-point k-mesh for the density of states): 15 s on 4 vCPUs (AMD EPYC).", "Our DFT code, r²SCAN+SOC single point with density of states (8 atoms, 144 k-points, 1,152-point k-mesh for the density of states): 18 s on 16 vCPUs (AMD EPYC).", "Together these used 12 vCPU-minutes."]}}